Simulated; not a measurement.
{"formula": "Cd2BeO3", "space_group": "Cmc2_1", "property": "point defect", "of": {"defect": "Pr on Cd's site"}, "method": {"name": "HSE06 supercell at one k-point, with the atoms held where r²SCAN left them after a search in PBEsol, and corrected for its size, with the 4f electrons of Pr held in the core, as many as Pr³⁺ has", "program": "VASP 6.6.1, with our DFT code for the band gap and the permittivities, and pydefect 0.10.1 for the correction", "known_error": "This sort of defect wasn't checked systematically, but donors' levels deeper than 0.1 eV were 0.3 eV from measured ones on average, and anion vacancies' 0.5 eV; any level at which the 4f shell of Pr gains or loses an electron is missing, and so is any charge that needs one."}, "notes": ["Charges from +1 to −1 were calculated, in a supercell of 72 atoms whose images lie 9.9 Å apart. There, at one mean-value k-point, away from Γ, VASP relaxed ten defect structures with PBEsol, and then, with r²SCAN, the best at each charge that the defect held. A relaxation stops, often at its first step in the second functional, once it is predicted to gain under 4 meV more in the first or 8 meV in the second, and that gain is counted. One that runs out of steps may have up to 50 meV left. The size correction (after Kumagai and Oba) uses a static permittivity of 9.6 to 14.1 by axis.", "Only the nearest neighbours are listed, so longer bonds may be left out.", "A shallow level's depth isn't the hybrid's own, since the model takes its mass and permittivity from the study in r²SCAN.", "The remaining notes are on the crystal's structure and ground state.", "The gap of an oxide of Zn, Cd, In or tetravalent Sn in r²SCAN is often half the real one."], "caution": "Some of these results are doubtful; see the notes after them.", "structure": {"cell": {"a": 10.066, "b": 5.78, "c": 4.972}, "sites": [["Cd", "8b", 0.1554, 0.186, 0], ["Be", "4a", 0, 0.3484, 0.4795], ["O", "4a", 0, 0.4127, 0.1562], ["O", "8b", 0.1367, 0.1936, 0.5453]], "relaxed_in": "r²SCAN", "starting_structure": "a calculated one from the Alexandria database"}, "values": {"host_band_gap_eV": 2.15, "stable_charges": [1, 0], "further_charges_may_be_stable": true, "transition_levels": [{"charges": "+1/0", "above_valence_band_eV": 2.12, "below_conduction_band_eV": 0.03, "kind": "shallow donor"}]}, "ground_state": {"method": "r²SCAN", "program": "our DFT code", "energy_above_hull_meV_per_atom": 82, "magnetic_order": "none"}, "notes_on_the_results": {"notes": ["VASP then ran HSE06 on two of the defect's structures and on the perfect cell, with the atoms held. Those are the states that were stable in r²SCAN or might become so, and the hybrid hasn't tested any other charge. The valence-band top is the perfect cell's highest level, moved by r²SCAN's step from its k-point to the true top, and the gap of 2.1 eV is HSE06's by our DFT code.", "As the Fermi level rises through the gap, the defect's charge goes from +1 to 0. (+1/0) is shallow: no deeper state of its electron was found, and a hydrogen-like model with a calculated band mass of 0.26 free-electron masses binds it by roughly 0.03 eV. No negative state was found to be stable in the gap.", "Counting from the valence-band top, the study from r²SCAN's energies, in the same gap, has (+1/0) shallow, about 0.03 eV from the conduction-band bottom by a hydrogen-like model.", "At a charge of +1, it has 5 O at 2.27 to 2.60 Å, where Cd had 5 O at 2.18 to 2.72 Å.", "In HSE06 some of the charge is in a band at a charge of 0, so that state is left out.", "The 4f electrons of Pr are held in the core, so any band edge, level or trapping that they would bring is left out. At a charge of −1 the extra electrons spread widely from each of the search's usual starting structures that settled in PBEsol, whose conduction band lies too low. So four distorted starting structures were relaxed again at a k-point where that band lies 1.07 eV higher. None gave a settled structure with those electrons localised in the gap. A DX centre isn't ruled out.", "These further numbers aren't settled. A state at a charge of 0 isn't counted, since some of the charge is in a band. If it is counted, then by HSE06's own states, at +1 and 0, (+1/0) lies 0.47 eV inside the conduction band. The energy of so spread an electron depends on the cell. At its one k-point, the perfect crystal's lowest empty level lies 0.78 eV above the conduction-band bottom, and the electron gains up to 0.15 eV by exchange with itself."]}, "run_times": {"this_property": ["Our DFT code, r²SCAN single point (12 atoms, 72 k-points): 12 s on 4 vCPUs (Intel Xeon Platinum 8259CL).", "Our DFT code, HSE06 single point with band energies (12 atoms, 150 k-points, bands at 3 k-points): 47 s on 16 vCPUs (AMD EPYC).", "Our DFT code, r²SCAN single point with band energies (12 atoms, 150 k-points, bands at 4 k-points): 7 s on 4 vCPUs (AMD EPYC 9R45).", "Our DFT code, r²SCAN DFPT Γ-point phonons, permittivity and Born charges with their ground state (12 atoms, 160 k-points, further k-points of its own for the field's response): 1.7 min on 16 vCPUs (AMD EPYC).", "pydefect, finite-size charge corrections, 10 runs: 2 to 4 s each on 4 vCPUs, summing to 25 s.", "Its runs, timed or not, include those on the perfect crystal, and the semilocal search for the defect's structures."]}}